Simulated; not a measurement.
{"formula": "FrNiFeF6", "space_group": "Imma", "property": "magnetic ground state among collinear orders", "method": {"name": "r²SCAN+U (U = 2.4 eV on Ni and 2.5 eV on Fe)", "program": "dft", "known_error": "On oxides and halides with a U in our tests, it told rightly whether a magnet has a net moment or is an antiferromagnet in 158 of 184, missed measured ordered moments by 0.3 μB on average, and gave an order to 10 of 11 that really have none."}, "notes": ["The moments are spins alone, and a site's is that within a sphere whose radius is about 0.4 of its atom's shortest bond.", "A label such as F1 counts that element's sites, in the structure's order.", "The values with spin–orbit coupling rest on a further run, with no atom moved and the spins started along c. All the others leave it out.", "Nearly all the compounds of Fr from which the hull is built are copies of like elements' compounds, so a missing competing phase is likelier than usual.", "In our tests on five chlorides and bromides, the gap in r²SCAN with a U was up to 1.5 eV too narrow. We have tested no fluoride, whose gap may be several eV too narrow."], "caution": "Some of these results are doubtful; see the notes after them.", "values": {"magnetic_order": "ferrimagnetic", "kind_of_order_is_decided_in_this_method": true, "net_moment_μB_per_formula_unit": 3.0, "magnetisation_T": 0.25, "site_moments_μB": {"Ni": -1.73, "Fe": 4.07, "F1": -0.05, "F2": 0.13, "F3": 0.07}, "with_spin_orbit": {"sizes_of_spin_moments_μB": {"Ni": 1.73, "Fe": 4.07}, "net_spin_moment_μB_per_formula_unit": 3.0}, "without_it_on_the_same_k_points": {"sizes_of_spin_moments_μB": {"Ni": 1.73, "Fe": 4.07}, "net_spin_moment_μB_per_formula_unit": 3.0}, "list_of_orders": [{"order": "the ground state's order (spins opposed in none of the Ni–Ni pairs at 3.66 Å, all of the Fe–Ni pairs at 3.68 Å, none of the Fe–Fe pairs at 3.71 Å and none at 6.37 Å)", "energy_meV_per_magnetic_atom": -43}, {"order": "spins opposed in half of the Ni–Ni pairs at 3.66 Å, 3/4 of the Fe–Ni pairs at 3.68 Å, half of the Fe–Fe pairs at 3.71 Å and half at 6.37 Å", "energy_meV_per_magnetic_atom": -42}, {"order": "spins opposed in all of the Ni–Ni pairs at 3.66 Å, half of the Fe–Ni pairs at 3.68 Å, all of the Fe–Fe pairs at 3.71 Å and all at 6.37 Å", "energy_meV_per_magnetic_atom": -42}, {"order": "parallel spins", "energy_meV_per_magnetic_atom": 0}]}, "structure": {"cell": {"a": 7.321, "b": 7.411, "c": 10.414}, "sites": [["Fr", "4e", 0, 0.25, 0.618], ["Ni", "4c", 0.25, 0.25, 0.25], ["Fe", "4a", 0, 0, 0], ["F", "4e", 0, 0.25, 0.3208], ["F", "4e", 0, 0.25, 0.9343], ["F", "16j", 0.1878, 0.0552, 0.1224]], "relaxed_in": "r²SCAN+U (U = 2.4 eV on Ni and 2.5 eV on Fe)", "starting_structure": "a guess, made by putting other elements into another crystal's structure, with its cell estimated from like compounds, by learned potentials and a fit to DFT's volumes"}, "ground_state": {"method": "r²SCAN+U", "program": "dft", "energy_above_hull_meV_per_atom": 0}, "notes_on_the_results": {"notes": ["By their coarse meshes of k-points, the list's energies can be several meV off.", "Spins are parallel out to 3.66 Å, and opposed in all of the Fe–Ni pairs at 3.68 Å and in none of the Fe–Fe pairs at 3.71 Å.", "This is the lowest state found from 12 collinear starts. The list's distances and energies, per Ni or Fe atom, are from rougher runs with fewer k-points, on the structure relaxed from parallel spins. With the two compared states relaxed and with the full k-points, this state lies 44 meV per Ni or Fe atom below parallel spins. The list leaves out further states, from −41 up.", "By our own fit to the orders' energies, the couplings compete. So a non-collinear order, which this search leaves out, may be lower."]}}